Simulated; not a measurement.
{"formula": "Mg4Co7P6", "space_group": "Im-3m", "property": "plasma frequency and Fermi velocity", "method": {"name": "r²SCAN", "program": "The DFT code and BoltzTraP2 26.3.1", "known_error": "In our tests on 28 metals, its plasma frequencies missed the measured ones by 13% in the median and were mostly too high, most of all in the magnets Fe and FeSn, at 1.7 and 2.6 times the measured."}, "notes": ["BoltzTraP2 interpolated the bands from 47 irreducible k-points. The sums over the Fermi surface are at 300 K, without spin–orbit coupling. The plasma frequency is Drude's, unscreened. All electrons are taken to have one mean free path λ, which isn't calculated. Correlations that make electrons heavier are left out.", "The remaining notes are on the crystal's structure and ground state.", "r²SCAN puts the magnetic metals Cr, Fe and Co too low in energy beside many of their compounds, so one that has been made can seem unstable, most of all where that element is among its competing phases."], "values": {"plasma_frequency_eV": 2.07, "rms_fermi_velocity_1e5_m_per_s": 2.43, "resistivity_times_mean_free_path_1e-16_ohm_m2": 30.0}, "structure": {"cell": {"a": 7.424}, "sites": [["Mg", "8c", 0.25, 0.25, 0.25], ["Co", "2a", 0, 0, 0], ["Co", "12d", 0.25, 0, 0.5], ["P", "12e", 0.3232, 0, 0]], "relaxed_in": "r²SCAN", "starting_structure": "a guess, made by putting other elements into another crystal's structure, and relaxing or resizing it with learned potentials"}, "ground_state": {"method": "r²SCAN", "program": "dft", "energy_above_hull_meV_per_atom": 69, "magnetic_order": "none"}, "notes_on_the_results": {"notes": ["On their own k-mesh, these sums have 0.33 states per eV and atom at the Fermi level."]}, "run_times": {"this_property": ["r²SCAN single point with band energies, 2 runs (17 atoms, 6×6×6 k-mesh): 14 s (bands at 20 k-points) and 15 s (bands at 47 k-points) on 4 vCPUs (AMD EPYC).", "r²SCAN single point with band energies (17 atoms, 6×6×6 k-mesh, bands at 320 k-points): 23 s on 16 vCPUs (AMD EPYC).", "BoltzTraP2, band interpolation and Boltzmann transport, 2 runs (17 atoms, 4 bands): 2 s (20 irreducible k-points) and 2 s (47 irreducible k-points) on 4 vCPUs (Intel Xeon).", "Together these used 8.3 vCPU-minutes."]}}